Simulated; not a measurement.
{"formula": "CdBeSe2", "space_group": "Pmc2_1", "property": "large polarons", "method": {"name": "r²SCAN, by Fröhlich's model and Feynman's solution of it, from the band masses, the Born charges and the vibrations at Γ", "program": "dft", "known_error": "In our tests on six simple semiconductors and halides, the electrons' coupling lay within 20% of the value that follows from measurements in five (listed by Devreese, arXiv:cond-mat/0004497) and was half of it in CuCl (whose measured phonon we took from memory), and holes, edges of d or f bands and compounds of Pb, Bi or Po weren't tested."}, "notes": ["Spin–orbit coupling is left out. Where an edge is made of the levels of Se, other than s levels, it can change that carrier's mass severalfold, and the other values change with the mass.", "Masses are in electron masses, at the polar phonons' energy from each band edge, and α is the Fröhlich coupling. The model leaves out short-range forces, which can trap a carrier whatever its α.", "The remaining notes are on the crystal's structure and ground state.", "The gap in r²SCAN is typically 20 to 30% too narrow, by our tests."], "values": {"electron_frohlich_coupling": 0.501, "electron_polaron_binding_meV": 17, "electron_polaron_mass_m_e": 0.19, "hole_frohlich_coupling": 0.982, "hole_polaron_binding_meV": 34, "hole_polaron_mass_m_e": 0.64, "mean_longitudinal_polar_phonon_meV": 34}, "structure": {"cell": {"a": 3.898, "b": 7.02, "c": 6.548}, "sites": [["Cd", "2a", 0, 0.1741, 0], ["Be", "2b", 0.5, 0.3448, 0.4937], ["Se", "2a", 0, 0.1921, 0.4025], ["Se", "2b", 0.5, 0.3738, 0.8363]], "relaxed_in": "r²SCAN", "starting_structure": "a calculated one from the Alexandria database"}, "ground_state": {"method": "r²SCAN", "program": "dft", "energy_above_hull_meV_per_atom": 53, "magnetic_order": "none"}, "notes_on_the_results": {"notes": ["ε∞ is 6.08 and ε₀ is 9.29, and 1/ε∞ − 1/ε₀, as a mean over directions, is 0.0570. The longitudinal polar modes that screen most lie between 14 and 65 meV. One mean stands for them only roughly.", "Electrons, at Γ: the conductivity mass is 0.18, and α uses ⟨√m⟩² = 0.18. Summed over the polar modes, α is 0.50, and with a mean phonon of 34 meV the length √(ħ/2mω) is 25.2 Å. The polaron is bound by 17.1 meV, and its mass is 0.19.", "Holes, at Γ: the conductivity mass is 0.48, and α uses ⟨√m⟩² = 0.70. Summed over the polar modes, α is 0.98, and with a mean phonon of 34 meV the length √(ħ/2mω) is 12.7 Å. The polaron is bound by 33.5 meV, and its mass is 0.64. With the band's anisotropy, the coupling is taken to add to the polaron's mass as α = 1.55 would in a round band. By direction and band, the masses run from about 0.17 to 1.9 or more, so one mass stands for them only roughly."]}, "run_times": {"this_property": ["r²SCAN DFPT Γ-point phonons, permittivity and Born charges with their ground state (8 atoms, 90 k-points, further k-points of its own for the field's response): 65 s on 16 vCPUs (Intel Xeon).", "r²SCAN single point with band energies (8 atoms, 54 k-points, bands at 56 k-points): 18 s on 4 vCPUs (Intel Xeon).", "Together these used 19 vCPU-minutes."]}}